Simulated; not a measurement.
{"formula": "Ag2CrO4", "space_group": "Pnma", "property": "the band gap in the modified Becke–Johnson potential, a semilocal stand-in for a hybrid", "method": {"name": "the mBJ potential, starting from the crystal as relaxed in r²SCAN", "program": "VASP 6.6.1", "run_in": "mBJ", "in_general": "Tran and Blaha's potential (2009) is made for gaps. It is self-consistent on the ground state's structure and magnetic order, without spin–orbit coupling. In our tests against measured gaps, it erred by 0.2 eV without bias for 29 common s–p semiconductors, where r²SCAN was 0.55 too low. mBJ averaged 0.7 too low for wide-gap insulators, 0.4 for empty d shells and 1.3 for copper(I). Open d shells can be far off. VASP gives the potential and its levels, and our own scripts find the band edges.", "caveats": ["The authors of mBJ fitted its two parameters to the measured band gaps of 23 solids, and this crystal may have been among them."]}, "structure": {"cell": {"a": 10.028, "b": 6.942, "c": 5.51}, "sites": [["Ag", "4a", 0, 0, 0], ["Ag", "4c", 0.1355, 0.25, 0.5086], ["Cr", "4c", 0.3176, 0.25, 0.0223], ["O", "4c", 0.1534, 0.25, 0.0782], ["O", "4c", 0.3496, 0.25, 0.729], ["O", "8d", 0.1152, 0.5566, 0.6482]], "relaxed_in": "r²SCAN", "starting_structure": "a measured one from the Crystallography Open Database"}, "values": {"band_gap_in_mBJ_in_eV": 1.47, "excess_of_the_least_direct_gap_over_the_band_gap_in_mBJ_in_eV": 0.08}, "notes_on_the_results": {"notes": ["Band gap in mBJ, by VASP, on the structure that r²SCAN gave: 1.47 eV, indirect, from Γ to the zone-boundary point k = (0, 0.5, 0.5). The least direct gap is 1.56 eV, at a point near k = (0, 0.42, 0.48). Here k is in the reciprocal axes of the conventional cell.", "The potential's strength c, which follows from the cell's mean of |∇ρ|/ρ, is 1.44. Becke and Johnson's own potential has c = 1.", "Band gap in r²SCAN itself, by our DFT code in the ground state: 1.49 eV, indirect, from Γ to the zone-boundary point k = (0, 0.5, 0.5)."]}, "run_times": {"this_calculation": ["VASP, mBJ ground state and band-edge search (28 atoms, 24 k-points): 33 min on 16 vCPUs (AMD EPYC)."]}}